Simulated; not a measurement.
{"formula": "Y3P2S", "space_group": "Immm", "property": "Bader charges", "method": {"name": "r²SCAN, with Bader's analysis of the density", "program": "our DFT code", "known_error": "In our tests on over 100 crystals, our DFT code's and VASP's mean charges of an element differed by 0.01 e in the median, and by about 0.3 e at most, in perchlorates, where our DFT code's match a calculation with all the electrons."}, "notes": ["A Bader charge is not an oxidation state: in a salt it's usually smaller, and in an alloy it also counts how the atoms share the space.", "Our own script averages the atoms' charges, and gives any maximum of the density on a bond between two like atoms of a non-metal or metalloid to those atoms.", "Electrons between the atoms, as in an electride, count as an atom's unless the density has a maximum there."], "values": {"mean_charges_e": {"Y": 1.83, "P": -1.97, "S": -1.56}, "mean_basin_volumes_Å3": {"Y": 15.0, "P": 30.4, "S": 27.9}}, "structure": {"cell": {"a": 3.985, "b": 5.624, "c": 11.953}, "sites": [["Y", "2a", 0, 0, 0], ["Y", "4i", 0, 0, 0.329], ["P", "4j", 0.5, 0, 0.1656], ["S", "2d", 0.5, 0, 0.5]], "relaxed_in": "r²SCAN", "starting_structure": "a calculated one from the Open Quantum Materials Database"}, "ground_state": {"method": "r²SCAN", "program": "our DFT code", "energy_above_hull_meV_per_atom": 0, "magnetic_order": "none"}, "run_times": {"this_property": ["Our DFT code, r²SCAN single point with Bader charges (6 atoms, 648 k-points): 8 s on 4 vCPUs (AMD EPYC)."]}}